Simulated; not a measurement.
{"subject": "A step of wet etching: the Si–O bond of SiF₂–O in the ring SiF₂O(SiH₂O)₄, attacked in water by HF with H₃O⁺, with 3 further water molecules", "context": "The cluster is a free molecule that stands for one site of SiO₂, with no lattice to hold it. The etchant is met in acidified HF. Clusters and etchants are crossed systematically, so this needn't be a workable etch, and one step's rate isn't a film's etch rate.", "cluster_smiles": "F[Si:1]1(F)O[SiH2]O[SiH2]O[SiH2]O[SiH2][O:2]1", "etchant_smiles": "[FH:3].[OH3+]", "numbered_atoms": "1 is the centre, 2 leaves it, and 3 or an atom like it attacks. Protons on N, O, S and halogens are free to move, so the names are of the starting forms.", "total_charge": 1, "method": {"search": "A learned potential (OrbMol-v2), with a correction for the solvent that we fitted to DFT, searched at random for the complexes, intermediates and saddles, with protons passing directly or by way of the other molecules. It kept only paths on which the named etchant breaks the named bond, though a water may bind the centre too, and which leave the cluster's other bonds whole. So an attack by another of the molecules, on another bond or on a capping group may be faster. Most of that search ran on a quicker network that we taught to copy the potential, which then refined the lowest. All structures are closed shells, so no path by way of radicals, or of the solid's own electrons and holes, was searched.", "structures_and_vibrations": "B3LYP-D4 in PySCF, in a C-PCM continuum of water with SMD's radii (but at least 2 Å for metals), then converged the lowest candidates, followed each saddle downhill to both its ends by relaxations in short steps, and gave the vibrations, by differences of its forces. Its basis is def2-SVP on H to F, and def2-TZVP on heavier atoms without the main groups' f functions, with diffuse functions on N, chalcogens and halogens. Every structure, vibration and energy here is from DFT or beyond. ", "energies": "Final energies are single points by PySCF, in the def2-TZVPD basis with density fitting, in SMD's continuum of water at 25 °C, with SMD18's radii for Br and I and at least 2 Å for each metal. Elements past Kr have def2's scalar-relativistic core potentials, and there is no other relativity, no spin–orbit coupling and no counterpoise correction. The second continuum is C-PCM, with 1.2 times the van der Waals radii (1.32 Å for H, and at least 2.4 Å for metals) and no surface tensions. The values in a vacuum are on the same structures. There most ions with two or more negative charges don't bind their last electrons, which only the basis holds in. CCSD(T) is a composite estimate of its basis limit in a vacuum, with ωB97M-V's solvation energy added: Hartree–Fock in quadruple zeta, MP2's correlation extrapolated from triple and quadruple zeta (both by PySCF), and Psi4's DLPNO-CCSD(T) less its local MP2 in triple zeta, with its normal cut-offs, but for a tight one on pairs and looser ones on triples. The bases are jun-cc-pV(n+d)Z for H, B to F and Al to Cl, cc-pwCVnZ for the d block, and aug-cc-pwCVnZ less its highest diffuse shell for the heavier p block, with core potentials from Cu on. The d block's outer cores and the heavier p block's d shells are correlated, and other cores are frozen. On 14 small reactions of ours, the local approximation was 0.014 eV (0.6% of their mean size) from canonical CCSD(T) on average, and at most 0.04 eV (3%), and bound every complex a little too weakly.", "charges_and_bond_orders": "Charges, Wiberg's bond orders (both in intrinsic atomic orbitals) and frontier levels are ωB97M-V's in SMD. Atoms are numbered by their lines in that point's own structure, and angles are in degrees.", "free_energies": "A free energy adds to each method's energy the zero-point and thermal terms of a rigid rotor and harmonic oscillator, with Grimme's free-rotor entropy for soft modes, at 1 mol/L. Each state is the lowest arrangement that was found for it, with no symmetry number or entropy of conformers, so values are for one bond. Changes of conformer and of hydrogen bonds, the moves of protons away from an intermediate's centre or within the reactants' and products' complexes, and a metal's uptake of water are all taken to be fast.", "barriers_and_rates": "The barrier is the largest rise in free energy along the path, from the separate reactants, their complex, or any intermediate that is reached before that rise's top. B3LYP-D4, with estimated thermal terms, judges which minima off the path are so reached. But where such a minimum seemed deep enough to raise the barrier, and its way in lay within about 30 kJ/mol of that top, ωB97M-V at 25 °C settles it for all methods. Every method's barrier is along the path that is lowest by ωB97M-V, which needn't be its own lowest. Rates are Eyring's, with no tunnelling or recrossing. The continuum is that of pure water at 25 °C at every temperature, which is a rough stand-in for a hot or concentrated bath, and its own entropy is counted in the energy. Bringing molecules together costs a gas's entropy here, so a barrier from the separate reactants probably grows too fast with temperature, by roughly 15 kJ/mol in 100 K, and these rates give no reliable activation energy."}, "known_errors": "These calculations missed their check against measurements, in every method. On 31 measured rates of molecules in water, ωB97M-V's barriers are 13 kJ/mol (17%) off on average, which is over a hundredfold in rate. It orders 49 of 53 clearly different pairs of molecules' rates rightly, but its differences are about as far off as the measured ones are large. Against 19 etch rates of Si, Ge and their compounds, each taken as one site's barrier, it's 27 kJ/mol (30%) off, and orders only 16 of 21 clear pairs rightly, so it doesn't predict selectivities. Its 22 activation energies are 30 kJ/mol (51%) too low on average. No molecule tested an oxidation, fluoride's attack on Si, or any bond of Si or Ge but Si–O, and nothing tested HfO₂, ZrO₂, a low-k film or any III–V compound but AlN. For Si–O bonds, ωB97M-V's barriers are 13 kJ/mol (19%) too high on average for four methylsiloxanes with H₃O⁺ and OH⁻, but 30 (30%) too low against six etch rates of silica. In our own tests, three new searches in place of the one, with an earlier and less thorough way of following them up, moved 102 barriers by 4 kJ/mol (6%) on average, 13 of them by over 10, and by at most 26. Converging and vibrating the structures again in a triple-zeta basis on every atom moved 21 smaller cases' barriers by 1.2 kJ/mol (1.4%) on average, and by at most 4. The forces leave out the grid's response. Adding it, on a finer grid, moved 34 structures' free energies by 0.3 kJ/mol on average (0.4% of a typical barrier), and by at most 3.", "separate_reactants": {"about": "The zero of every level is the cluster alone at 1 mol/L, and the etchant together with its waters at 1 mol/L, each in the continuum. That leaves out the coming together of HF and H₃O⁺ from a dilute bath, whose free energy is +21 kJ/mol by ωB97M-V at 1 mol/L, from three waters round each.", "cluster": {"centre": "Si2", "centre's_charge": 2.08, "centre's_neighbours": [{"atoms": "Si2–O12", "group": "O(Si), which leaves", "length_ang": 1.596, "bond_order": 0.77, "charge": -1.02, "hydrogen_bonds_accepted": 0}, {"atoms": "Si2–F1", "group": "F", "length_ang": 1.593, "bond_order": 0.65, "charge": -0.57, "hydrogen_bonds_accepted": 0, "angle_from_the_leaving_atom": 109}, {"atoms": "Si2–F3", "group": "F", "length_ang": 1.595, "bond_order": 0.64, "charge": -0.57, "hydrogen_bonds_accepted": 0, "angle_from_the_leaving_atom": 110}, {"atoms": "Si2–O4", "group": "O(Si)", "length_ang": 1.593, "bond_order": 0.77, "charge": -1.02, "hydrogen_bonds_accepted": 0, "angle_from_the_leaving_atom": 114}], "highest_filled_eV": -10.875, "lowest_empty_eV": 0.789}, "etchant_with_its_waters": {"molecules": "HF + H₃O⁺ + 3 H₂O", "highest_filled_eV": -12.274, "imaginary_modes_counted_as_real_per_cm": ["30i"]}}, "mechanism": "associative: the centre takes a new group, and the bond breaks afterwards", "lowest_path_found": [{"point": "the reactants' complex", "molecules": "Si₅H₈O₅F₂ + HF + H₃O⁺ + 3 H₂O", "free_energy_at_25_C_kJ_per_mol": {"ωB97M-V": 36.5, "PBE0-D3(BJ)": 33.6, "r²SCAN-D4": 36.8, "LC-ωPBE-D3(BJ)": 38.2, "ωB97M-V in C-PCM": 38.7}, "energy_without_thermal_terms_by_ωB97M-V_kJ_per_mol": -33.5, "centre": "Si2", "centre's_charge": 2.08, "centre's_neighbours": [{"atoms": "Si2–O12", "group": "O(Si), which leaves", "length_ang": 1.592, "bond_order": 0.76, "charge": -1.01, "hydrogen_bonds_accepted": 0}, {"atoms": "Si2–F1", "group": "F", "length_ang": 1.592, "bond_order": 0.65, "charge": -0.57, "hydrogen_bonds_accepted": 0, "angle_from_the_leaving_atom": 110}, {"atoms": "Si2–F3", "group": "F", "length_ang": 1.599, "bond_order": 0.64, "charge": -0.58, "hydrogen_bonds_accepted": 0, "angle_from_the_leaving_atom": 108}, {"atoms": "Si2–O4", "group": "O(Si)", "length_ang": 1.591, "bond_order": 0.76, "charge": -1.01, "hydrogen_bonds_accepted": 0, "angle_from_the_leaving_atom": 115}]}, {"point": "saddle 1", "what": "Between the two ends of its descents, Si2–F13 forms and H27 moves from O15 to O17.", "unstable_mode_per_cm": "173i", "that_mode_mostly_changes": ["Si2–F13"], "free_energy_at_25_C_kJ_per_mol": {"ωB97M-V": 53.5, "PBE0-D3(BJ)": 55.4, "r²SCAN-D4": 51.0, "LC-ωPBE-D3(BJ)": 57.0, "ωB97M-V in C-PCM": 66.6}, "energy_without_thermal_terms_by_ωB97M-V_kJ_per_mol": -23.5, "centre": "Si2", "centre's_charge": 2.03, "centre's_neighbours": [{"atoms": "Si2–O12", "group": "O(Si), which leaves", "length_ang": 1.611, "bond_order": 0.74, "charge": -1.01, "hydrogen_bonds_accepted": 0}, {"atoms": "Si2–F1", "group": "F", "length_ang": 1.599, "bond_order": 0.65, "charge": -0.57, "hydrogen_bonds_accepted": 0, "angle_from_the_leaving_atom": 116}, {"atoms": "Si2–F3", "group": "F", "length_ang": 1.636, "bond_order": 0.58, "charge": -0.6, "hydrogen_bonds_accepted": 0, "angle_from_the_leaving_atom": 101}, {"atoms": "Si2–O4", "group": "O(Si)", "length_ang": 1.611, "bond_order": 0.74, "charge": -1.01, "hydrogen_bonds_accepted": 0, "angle_from_the_leaving_atom": 120}, {"atoms": "Si2–F13", "group": "F", "length_ang": 2.269, "bond_order": 0.18, "charge": -0.58, "hydrogen_bonds_accepted": 2, "angle_from_the_leaving_atom": 81}], "other_changing_bonds": [{"atoms": "O15–H27", "length_ang": 1.067, "bond_order": 0.58}, {"atoms": "O17–H27", "length_ang": 1.419, "bond_order": 0.25}]}, {"point": "intermediate 1", "what": "an adduct", "molecules": "Si₅H₈O₅F₃⁻ + 2 H₃O⁺ + 2 H₂O", "free_energy_at_25_C_kJ_per_mol": {"ωB97M-V": 34.9, "PBE0-D3(BJ)": 41.6, "r²SCAN-D4": 35.8, "LC-ωPBE-D3(BJ)": 42.5, "ωB97M-V in C-PCM": 59.8}, "energy_without_thermal_terms_by_ωB97M-V_kJ_per_mol": -56.2, "centre": "Si2", "centre's_charge": 2.0, "centre's_neighbours": [{"atoms": "Si2–O12", "group": "O(Si), which leaves", "length_ang": 1.684, "bond_order": 0.64, "charge": -0.99, "hydrogen_bonds_accepted": 1}, {"atoms": "Si2–F1", "group": "F", "length_ang": 1.634, "bond_order": 0.61, "charge": -0.59, "hydrogen_bonds_accepted": 0, "angle_from_the_leaving_atom": 120}, {"atoms": "Si2–F3", "group": "F", "length_ang": 1.701, "bond_order": 0.5, "charge": -0.62, "hydrogen_bonds_accepted": 0, "angle_from_the_leaving_atom": 91}, {"atoms": "Si2–O4", "group": "O(Si)", "length_ang": 1.684, "bond_order": 0.64, "charge": -0.99, "hydrogen_bonds_accepted": 1, "angle_from_the_leaving_atom": 119}, {"atoms": "Si2–F13", "group": "F", "length_ang": 1.684, "bond_order": 0.52, "charge": -0.64, "hydrogen_bonds_accepted": 0, "angle_from_the_leaving_atom": 90}]}, {"point": "saddle 2", "what": "Between the two ends of its descents, H28 moves from O15 to O12.", "unstable_mode_per_cm": "384i", "that_mode_mostly_changes": ["O15–H28", "O12–H28"], "free_energy_at_25_C_kJ_per_mol": {"ωB97M-V": 39.1, "PBE0-D3(BJ)": 43.9, "r²SCAN-D4": 37.0, "LC-ωPBE-D3(BJ)": 41.6, "ωB97M-V in C-PCM": 54.1}, "energy_without_thermal_terms_by_ωB97M-V_kJ_per_mol": -30.0, "note": "By ωB97M-V, with the thermal terms, it lies under a neighbouring minimum, and so is no barrier from that side.", "centre": "Si2", "centre's_charge": 2.02, "centre's_neighbours": [{"atoms": "Si2–O12", "group": "OH(Si), which leaves", "length_ang": 1.838, "bond_order": 0.45, "charge": -0.89, "hydrogen_bonds_accepted": 0}, {"atoms": "Si2–F1", "group": "F", "length_ang": 1.626, "bond_order": 0.6, "charge": -0.57, "hydrogen_bonds_accepted": 0, "angle_from_the_leaving_atom": 87}, {"atoms": "Si2–F3", "group": "F", "length_ang": 1.627, "bond_order": 0.6, "charge": -0.58, "hydrogen_bonds_accepted": 1, "angle_from_the_leaving_atom": 87}, {"atoms": "Si2–O4", "group": "O(Si)", "length_ang": 1.626, "bond_order": 0.71, "charge": -1.01, "hydrogen_bonds_accepted": 0, "angle_from_the_leaving_atom": 92}, {"atoms": "Si2–F13", "group": "F", "length_ang": 1.687, "bond_order": 0.53, "charge": -0.59, "hydrogen_bonds_accepted": 1, "angle_from_the_leaving_atom": 175}], "other_changing_bonds": [{"atoms": "O12–H28", "length_ang": 1.165, "bond_order": 0.45}, {"atoms": "O15–H28", "length_ang": 1.261, "bond_order": 0.37}]}, {"point": "intermediate 2", "what": "an adduct", "molecules": "Si₅H₉O₅F₃ + H₃O⁺ + 3 H₂O", "free_energy_at_25_C_kJ_per_mol": {"ωB97M-V": 47.0, "PBE0-D3(BJ)": 50.6, "r²SCAN-D4": 48.0, "LC-ωPBE-D3(BJ)": 49.1, "ωB97M-V in C-PCM": 58.5}, "energy_without_thermal_terms_by_ωB97M-V_kJ_per_mol": -30.7, "centre": "Si2", "centre's_charge": 2.03, "centre's_neighbours": [{"atoms": "Si2–O12", "group": "OH(Si), which leaves", "length_ang": 1.888, "bond_order": 0.4, "charge": -0.86, "hydrogen_bonds_accepted": 0}, {"atoms": "Si2–F1", "group": "F", "length_ang": 1.661, "bond_order": 0.56, "charge": -0.62, "hydrogen_bonds_accepted": 0, "angle_from_the_leaving_atom": 175}, {"atoms": "Si2–F3", "group": "F", "length_ang": 1.616, "bond_order": 0.62, "charge": -0.58, "hydrogen_bonds_accepted": 0, "angle_from_the_leaving_atom": 86}, {"atoms": "Si2–O4", "group": "O(Si)", "length_ang": 1.63, "bond_order": 0.7, "charge": -1.02, "hydrogen_bonds_accepted": 0, "angle_from_the_leaving_atom": 89}, {"atoms": "Si2–F13", "group": "F", "length_ang": 1.628, "bond_order": 0.59, "charge": -0.57, "hydrogen_bonds_accepted": 0, "angle_from_the_leaving_atom": 85}]}, {"point": "saddle 3", "what": "Between the two ends of its descents, Si2–O12 breaks.", "unstable_mode_per_cm": "160i", "that_mode_mostly_changes": ["Si2–O12"], "free_energy_at_25_C_kJ_per_mol": {"ωB97M-V": 44.7, "PBE0-D3(BJ)": 51.2, "r²SCAN-D4": 49.5, "LC-ωPBE-D3(BJ)": 50.7, "ωB97M-V in C-PCM": 50.4}, "energy_without_thermal_terms_by_ωB97M-V_kJ_per_mol": -31.0, "note": "By ωB97M-V, with the thermal terms, it lies under a neighbouring minimum, and so is no barrier from that side.", "centre": "Si2", "centre's_charge": 2.07, "centre's_neighbours": [{"atoms": "Si2–O12", "group": "OH(Si), which leaves", "length_ang": 2.19, "bond_order": 0.24, "charge": -0.86, "hydrogen_bonds_accepted": 0}, {"atoms": "Si2–F1", "group": "F", "length_ang": 1.625, "bond_order": 0.6, "charge": -0.6, "hydrogen_bonds_accepted": 0, "angle_from_the_leaving_atom": 174}, {"atoms": "Si2–F3", "group": "F", "length_ang": 1.605, "bond_order": 0.62, "charge": -0.56, "hydrogen_bonds_accepted": 0, "angle_from_the_leaving_atom": 79}, {"atoms": "Si2–O4", "group": "O(Si)", "length_ang": 1.604, "bond_order": 0.75, "charge": -1.01, "hydrogen_bonds_accepted": 0, "angle_from_the_leaving_atom": 86}, {"atoms": "Si2–F13", "group": "F", "length_ang": 1.598, "bond_order": 0.64, "charge": -0.57, "hydrogen_bonds_accepted": 0, "angle_from_the_leaving_atom": 82}]}, {"point": "the products' complex", "molecules": "Si₅H₉O₅F₃ + H₃O⁺ + 3 H₂O", "free_energy_at_25_C_kJ_per_mol": {"ωB97M-V": 28.7, "PBE0-D3(BJ)": 34.6, "r²SCAN-D4": 31.4, "LC-ωPBE-D3(BJ)": 36.5, "ωB97M-V in C-PCM": 33.1}, "energy_without_thermal_terms_by_ωB97M-V_kJ_per_mol": -40.3, "centre": "Si2", "centre's_charge": 2.12, "centre's_neighbours": [{"atoms": "Si2–O12", "group": "OH(Si), which leaves", "length_ang": 3.992, "bond_order": 0, "charge": -0.87, "hydrogen_bonds_accepted": 1}, {"atoms": "Si2–F1", "group": "F", "length_ang": 1.582, "bond_order": 0.66, "charge": -0.56, "hydrogen_bonds_accepted": 0}, {"atoms": "Si2–F3", "group": "F", "length_ang": 1.585, "bond_order": 0.66, "charge": -0.56, "hydrogen_bonds_accepted": 0}, {"atoms": "Si2–O4", "group": "O(Si)", "length_ang": 1.573, "bond_order": 0.79, "charge": -1.01, "hydrogen_bonds_accepted": 0}, {"atoms": "Si2–F13", "group": "F", "length_ang": 1.589, "bond_order": 0.65, "charge": -0.56, "hydrogen_bonds_accepted": 0}]}], "barrier": {"at_25_C_kJ_per_mol": {"ωB97M-V": 53.5, "PBE0-D3(BJ)": 55.4, "r²SCAN-D4": 51.0, "LC-ωPBE-D3(BJ)": 57.0, "ωB97M-V in C-PCM": 66.6}, "range_over_the_methods_kJ_per_mol": 15.6, "that_range_as_percent_of_ωB97M-V's_barrier": 29, "by_ωB97M-V_it_runs": "from the separate reactants to saddle 1", "its_parts_by_ωB97M-V_kJ_per_mol": {"energy_in_a_vacuum": -17.1, "the_continuum": -6.4, "zero_point_energy": 15.6, "thermal_enthalpy": -3.0, "minus_T_times_entropy": 64.5}, "the_same_rise_by_the_structures'_B3LYP-D4_kJ_per_mol": 55.7}, "rates": [{"celsius": 25, "barrier_by_ωB97M-V_kJ_per_mol": 53.5, "log10_of_the_rate_per_second_with_1_mol_per_L_of_etchant_with_its_parts_together": {"ωB97M-V": 3.4, "PBE0-D3(BJ)": 3.1, "r²SCAN-D4": 3.9, "LC-ωPBE-D3(BJ)": 2.8, "ωB97M-V in C-PCM": 1.1}}, {"celsius": 80, "barrier_by_ωB97M-V_kJ_per_mol": 65.3, "log10_of_the_rate_per_second_with_1_mol_per_L_of_etchant_with_its_parts_together": {"ωB97M-V": 3.2, "PBE0-D3(BJ)": 2.9, "r²SCAN-D4": 3.6, "LC-ωPBE-D3(BJ)": 2.7, "ωB97M-V in C-PCM": 1.3}}], "net_reaction": {"about": "That bond's reaction with the neutral reagent, between separate molecules in the continuum with no explicit water, each at 1 mol/L but for water, which is pure. Against eight measured equilibria, ωB97M-V's net reactions are 28 kJ/mol (109%) too favourable for the four in which HF replaces a borate's OH, and 6 (47%) off on average for the rest. Against the NBS tables (Wagman et al., J. Phys. Chem. Ref. Data 11, Suppl. 2, 1982), ωB97M-V in SMD hydrates a lone HF 14 kJ/mol (43%) too weakly, and a water 4 kJ/mol (16%) too strongly, which by itself makes the side with HF too high.", "smiles": "F + F[Si]1(F)O[SiH2]O[SiH2]O[SiH2]O[SiH2]O1 >> O[SiH2]O[SiH2]O[SiH2]O[SiH2]O[Si](F)(F)F", "free_energy_at_25_C_kJ_per_mol": {"ωB97M-V": 4.1, "PBE0-D3(BJ)": 7.9, "r²SCAN-D4": 0.6, "LC-ωPBE-D3(BJ)": 8.1, "CCSD(T)": 8.0, "ωB97M-V in C-PCM": 9.8}, "energy_without_thermal_terms_by_ωB97M-V_kJ_per_mol": -32.6}, "other_saddles_or_held_points": {"about": "These are the structures' own B3LYP-D4 energies, with no thermal terms, above the reactants' complex. None is on the paths above.", "list": [{"between": ["the products' complex", "intermediate 1"], "is_a_saddle": true, "energy_kJ_per_mol": 31.1, "changing_bonds_ang": ["Si–O 2.24", "O–H 1.02"]}]}, "starts_in_the_search": 10109, "series": ["SiF₂ in a ring of O and SiH₂, in which what changes is the ring's size", "SiF₂–O in the ring SiF₂O(SiH₂O)₄ with each etchant"], "structures_ang": {"the separate cluster": ["F -0.097 -2.881 -2.501", "Si 0.026 -1.600 -1.564", "F 1.368 -0.873 -2.027", "O 0.161 -2.073 -0.049", "Si 0.680 -1.972 1.514", "O 1.730 -0.728 1.640", "Si 2.090 0.814 1.212", "O 0.857 1.422 0.323", "Si -0.479 2.358 0.187", "O -1.751 1.401 -0.208", "Si -2.408 0.358 -1.279", "O -1.222 -0.645 -1.842", "H 1.383 -3.221 1.849", "H -0.504 -1.734 2.358", "H 3.304 0.798 0.377", "H 2.263 1.610 2.443", "H -0.253 3.339 -0.892", "H -0.782 2.997 1.482", "H -3.423 -0.448 -0.580", "H -2.944 1.081 -2.444"], "the reactants' complex": ["F -1.138 -3.507 -1.200", "Si -1.794 -2.167 -0.646", "F -3.268 -2.608 -0.213", "O -1.937 -1.093 -1.810", "Si -1.607 0.190 -2.775", "O -1.108 1.455 -1.837", "Si -1.787 2.673 -0.944", "O -2.081 2.129 0.570", "Si -1.549 1.858 2.090", "O -0.546 0.531 2.086", "Si -0.741 -1.113 2.164", "O -1.016 -1.667 0.650", "F 2.342 -2.802 0.294", "O 1.640 1.065 -1.283", "O 2.017 1.135 1.266", "O 3.458 -0.845 1.786", "O 1.225 -1.626 -1.485", "H -0.505 -0.152 -3.685", "H -2.856 0.558 -3.465", "H -0.803 3.770 -0.902", "H -3.073 3.053 -1.555", "H -2.714 1.566 2.942", "H -0.736 2.994 2.555", "H -1.907 -1.416 3.013", "H 0.523 -1.682 2.650", "H 1.892 1.154 0.251", "H 0.745 1.374 -1.536", "H 1.479 -0.671 -1.474", "H 2.268 1.544 -1.847", "H 2.625 0.303 1.502", "H 1.119 0.963 1.649", "H 3.410 -1.077 2.727", "H 3.080 -1.615 1.301", "H 1.871 -2.313 -0.475", "H 1.471 -1.962 -2.362"], "saddle 1": ["F 0.918 -2.854 -2.510", "Si 0.872 -1.397 -1.853", "F 1.478 -0.561 -3.122", "O -0.593 -0.740 -1.715", "Si -1.572 0.435 -2.314", "O -1.100 1.884 -1.717", "Si -0.892 2.849 -0.416", "O 0.419 2.331 0.456", "Si 2.054 2.594 0.506", "O 2.821 1.404 -0.308", "Si 3.282 -0.167 -0.356", "O 1.984 -1.102 -0.725", "F 0.046 -2.680 -0.173", "O -0.464 0.373 2.243", "O -2.415 -2.521 -0.029", "O 0.647 -1.908 2.048", "O -2.892 -0.457 1.273", "H -2.941 0.131 -1.862", "H -1.456 0.492 -3.782", "H -0.631 4.218 -0.898", "H -2.060 2.752 0.477", "H 2.448 2.560 1.926", "H 2.350 3.875 -0.158", "H 4.315 -0.305 -1.397", "H 3.748 -0.594 0.977", "H 0.257 -0.957 2.146", "H -2.629 -1.632 0.521", "H -0.481 0.746 3.140", "H -0.095 1.076 1.662", "H 0.436 -2.250 1.074", "H -1.390 -2.613 -0.114", "H -2.746 -3.283 0.479", "H 1.613 -1.856 2.162", "H -2.045 -0.088 1.627", "H -3.285 0.244 0.730"], "intermediate 1": ["F 0.581 -2.632 -2.780", "Si 0.347 -1.496 -1.630", "F 0.999 -0.335 -2.687", "O -1.105 -0.646 -1.550", "Si -1.713 0.607 -2.453", "O -1.026 2.025 -2.006", "Si -0.762 3.093 -0.799", "O 0.419 2.508 0.208", "Si 2.075 2.540 0.286", "O 2.683 1.284 -0.562", "Si 2.972 -0.328 -0.607", "O 1.552 -1.180 -0.498", "F -0.294 -2.675 -0.613", "O -0.642 0.711 2.059", "O -1.397 -3.020 1.961", "O 0.737 -1.492 2.002", "O -2.302 -0.850 0.802", "H -3.152 0.651 -2.127", "H -1.468 0.395 -3.888", "H -0.295 4.357 -1.396", "H -1.977 3.242 0.022", "H 2.431 2.410 1.710", "H 2.556 3.789 -0.332", "H 3.687 -0.645 -1.852", "H 3.740 -0.707 0.595", "H -0.008 -2.174 2.053", "H -1.311 -3.766 1.342", "H -0.878 1.145 2.895", "H -0.272 1.406 1.468", "H 1.078 -1.489 1.051", "H -2.085 -1.738 1.235", "H -1.793 -3.377 2.773", "H 0.284 -0.590 2.124", "H -1.762 -0.160 1.319", "H -1.900 -0.862 -0.125"], "saddle 2": ["F 2.133 1.337 -0.522", "Si 0.533 1.242 -0.247", "F -0.480 2.325 -0.916", "O -0.108 0.023 0.618", "Si -0.426 -1.566 0.839", "O 0.818 -2.247 1.659", "Si 2.367 -2.003 2.138", "O 3.242 -1.401 0.891", "Si 3.774 -1.548 -0.649", "O 2.506 -1.410 -1.684", "Si 1.650 -0.445 -2.682", "O 0.417 0.288 -1.814", "F 0.704 2.232 1.108", "O -3.205 1.513 -0.844", "O -1.865 -0.170 -2.497", "O -1.365 1.993 2.889", "O -3.313 1.016 1.696", "H -0.572 -2.251 -0.459", "H -1.650 -1.670 1.658", "H 2.912 -3.309 2.555", "H 2.407 -1.006 3.225", "H 4.745 -0.467 -0.903", "H 4.358 -2.889 -0.842", "H 2.521 0.587 -3.270", "H 0.967 -1.270 -3.692", "H -2.572 2.248 -0.949", "H -4.057 1.851 -1.165", "H -0.675 0.053 -2.145", "H -2.464 1.440 2.188", "H -2.473 0.367 -1.920", "H -2.087 -1.104 -2.341", "H -1.580 2.866 3.256", "H -0.594 2.130 2.297", "H -3.301 0.051 1.833", "H -3.265 1.193 0.691"], "intermediate 2": ["F 0.254 -3.736 -0.556", "Si -0.758 -2.528 -0.029", "F -2.082 -3.335 -0.489", "O -0.180 -1.367 -1.016", "Si 1.042 -0.909 -1.998", "O 2.290 -0.347 -1.068", "Si 3.177 -0.832 0.240", "O 2.254 -0.704 1.581", "Si 1.323 0.121 2.633", "O -0.186 0.369 1.972", "Si -1.683 -0.327 2.083", "O -1.936 -1.251 0.708", "F -0.200 -2.671 1.493", "O -1.847 1.847 -1.835", "O 2.088 2.517 -0.966", "O -0.194 2.406 0.082", "O -3.358 -0.293 -1.055", "H 0.575 0.222 -2.818", "H 1.519 -2.045 -2.809", "H 3.557 -2.248 0.082", "H 4.334 0.076 0.334", "H 1.165 -0.681 3.859", "H 1.897 1.457 2.870", "H -1.754 -1.171 3.282", "H -2.695 0.739 2.028", "H 2.765 2.876 -0.369", "H 2.337 1.582 -1.115", "H -1.348 1.597 -2.632", "H -2.355 2.637 -2.088", "H -0.201 1.672 0.747", "H -2.893 0.521 -1.375", "H -0.849 2.173 -0.665", "H 0.769 2.465 -0.331", "H -2.597 -0.826 -0.043", "H -4.229 -0.005 -0.738"], "saddle 3": ["F 1.357 4.116 -1.465", "Si 1.015 2.527 -1.444", "F -0.581 2.688 -1.515", "O 1.702 2.114 -0.055", "Si 1.997 1.082 1.184", "O 0.558 0.647 1.884", "Si -0.715 1.472 2.565", "O -1.768 1.889 1.386", "Si -2.837 1.312 0.285", "O -2.105 0.124 -0.600", "Si -1.127 -0.154 -1.892", "O 0.403 0.429 -1.576", "F 1.762 2.149 -2.806", "O 2.383 -1.246 -1.918", "O -2.311 -2.365 0.865", "O 1.622 -3.083 -0.003", "O 0.073 -2.067 1.700", "H 2.813 1.815 2.165", "H 2.628 -0.153 0.699", "H -0.206 2.708 3.184", "H -1.352 0.546 3.516", "H -3.263 2.419 -0.585", "H -3.962 0.669 0.988", "H -1.678 0.530 -3.074", "H -1.007 -1.612 -2.064", "H 0.249 -1.094 1.763", "H 3.249 -0.856 -1.711", "H 1.174 -0.205 -1.719", "H 2.459 -1.578 -2.827", "H -2.454 -1.572 0.313", "H 1.898 -2.453 -0.713", "H 0.709 -2.472 0.971", "H 1.195 -3.824 -0.463", "H -0.906 -2.191 1.388", "H -2.974 -2.310 1.572"], "the products' complex": ["F -1.164 -2.563 -0.752", "Si 0.182 -2.286 -1.537", "F 0.999 -3.643 -1.598", "O 1.024 -1.082 -0.977", "Si 2.061 0.016 -0.330", "O 1.521 1.516 -0.720", "Si 1.183 2.428 -2.057", "O 0.084 1.650 -2.981", "Si -1.468 1.156 -3.176", "O -1.944 0.301 -1.862", "Si -2.736 0.345 -0.425", "O -1.673 0.341 0.829", "F -0.238 -2.006 -3.044", "O -0.572 -1.281 2.470", "O 0.839 -3.069 1.293", "O -0.121 2.289 1.610", "O 0.889 0.558 3.611", "H 2.049 -0.109 1.132", "H 3.389 -0.213 -0.928", "H 0.638 3.706 -1.565", "H 2.411 2.592 -2.857", "H -1.518 0.284 -4.360", "H -2.335 2.345 -3.317", "H -3.550 -0.874 -0.294", "H -3.549 1.581 -0.383", "H 0.290 1.818 2.368", "H 1.779 -3.058 1.539", "H 0.010 -1.991 2.012", "H 0.033 -0.631 2.959", "H 1.848 0.418 3.536", "H 0.534 -3.968 1.499", "H -1.130 1.158 1.076", "H 0.564 2.287 0.917", "H 0.723 0.716 4.555", "H -1.052 -0.729 1.757"]}, "run_times": ["search by a learned potential (OrbMol-v2) plus a model of solvation (35 atoms): 1,076 s on 32 vCPUs (AMD EPYC).", "convergence of saddles, with the descents to their ends, by B3LYP-D4 in C-PCM water, in PySCF, 4 runs (35 atoms): 861 to 1,534 s each on 16 vCPUs (AMD EPYC, Intel Xeon).", "relaxation of the lowest candidates by B3LYP-D4 in C-PCM water, in PySCF, 5 runs (22 to 35 atoms): 363 to 1,474 s each on 16 vCPUs (AMD EPYC, Intel Xeon).", "vibrations by B3LYP-D4 in C-PCM water, in PySCF, 14 runs (35 atoms): 773 to 1,334 s each on 32 vCPUs (AMD EPYC, Intel Xeon).", "def2-TZVPD single points in PySCF, in four functionals in SMD water, and in ωB97M-V also in C-PCM and a vacuum, 8 runs (35 atoms): 625 to 928 s each on 16 vCPUs (AMD EPYC, Intel Xeon).", "search by a learned potential (OrbMol-v2) plus a model of solvation, 3 runs (15 to 22 atoms): 212 to 392 s each on 16 vCPUs (AMD EPYC).", "relaxation of the lowest candidates by B3LYP-D4 in C-PCM water, in PySCF (20 atoms): 521 s on 8 vCPUs (AMD EPYC).", "vibrations by B3LYP-D4 in C-PCM water, in PySCF, 2 runs (20 to 22 atoms): 702 to 848 s each on 16 vCPUs (AMD EPYC, Intel Xeon).", "relaxation of the lowest candidates by B3LYP-D4 in C-PCM water, in PySCF, 2 runs (2 to 15 atoms): 12 to 165 s each on 4 vCPUs (AMD EPYC, Intel Xeon).", "vibrations by B3LYP-D4 in C-PCM water, in PySCF, 2 runs (2 to 15 atoms): 7 to 311 s each on 4 vCPUs (AMD EPYC).", "search by a learned potential (OrbMol-v2) plus a model of solvation (2 atoms): 11 s on 4 vCPUs (AMD EPYC).", "def2-TZVPD single points in PySCF, in four functionals in SMD water, and in ωB97M-V also in C-PCM and a vacuum, 3 runs (2 to 20 atoms): 11 to 683 s each on 4 vCPUs (AMD EPYC).", "def2-TZVPD single points in PySCF, in four functionals in SMD water, and in ωB97M-V also in C-PCM and a vacuum (22 atoms): 392 s on 8 vCPUs (AMD EPYC)."]}